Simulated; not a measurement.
{"formula": "AgZnAlF6", "space_group": "P-31c", "property": "self-trapping of a carrier as a small polaron", "of": {"carrier": "electron"}, "method": {"name": "r²SCAN supercell at one k-point, searched from several distortions in PBEsol, with the carrier's self-interaction avoided by taking its energy from an orbital of the distorted, neutral cell and its forces from a run with a twentieth of it", "program": "VASP 6.6.1, with our DFT code for the permittivities", "known_error": "In 34 cases in oxides and halides, of which only three were free holes, it agreed with measurement on whether a carrier traps itself."}, "notes": ["A starting distortion around a single atom was calculated for Ag and Zn, and for no other element.", "The remaining notes are on the crystal's structure and ground state.", "r²SCAN puts Cu's and Ag's filled d levels too high, so such a compound's gap is typically 1 to 2 eV too narrow, and can close."], "values": {"trapping_energy_eV": 0.0}, "structure": {"cell": {"a": 5.159, "c": 10.248}, "sites": [["Ag", "2b", 0, 0, 0], ["Zn", "2c", "1/3", "2/3", 0.25], ["Al", "2d", "2/3", "1/3", 0.25], ["F", "12i", 0.0313, 0.3894, 0.6501]], "relaxed_in": "r²SCAN", "starting_structure": "a calculated one from the Alexandria database"}, "ground_state": {"method": "r²SCAN", "program": "our DFT code", "energy_above_hull_meV_per_atom": 32, "magnetic_order": "none"}, "notes_on_the_results": {"notes": ["The supercell has 72 atoms, and its images lie 10.2 Å apart. In that cell, at one mean-value k-point, away from Γ, VASP relaxed two starting distortions with PBEsol, in which none bound the electron, and then the likeliest of them with r²SCAN. In r²SCAN, at that k-point, the undistorted cell's lowest empty orbital is 44% on Ag, 29% on F and 22% on Zn, counting only what lies within spheres about the atoms, which would miss much of it if it is s-like.", "No self-trapped electron was found. From the likeliest starting structure it spread too far to count as localised in both functionals, even when the forces that it exerts on the atoms were artificially increased. So the trapping energy is given as 0. A large polaron, wider than the cell, isn't ruled out."]}, "run_times": {"this_property": ["Our DFT code, r²SCAN single point, 2 runs (18 atoms): 7 s (48 k-points) and 13 s (196 k-points) on 4 vCPUs (AMD EPYC).", "Our DFT code, r²SCAN DFPT Γ-point phonons, permittivity and Born charges with their ground state (18 atoms, 48 k-points, further k-points of its own for the field's response): 45 s on 16 vCPUs (AMD EPYC).", "pydefect, finite-size charge corrections: 3 s on 4 vCPUs (AMD EPYC)."]}}